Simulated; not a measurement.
{"formula": "La3ScAu2", "space_group": "Ibam", "property": "Mössbauer parameters", "of": {"nucleus": "197Au"}, "method": {"name": "r²SCAN", "program": "dft", "known_error": "Those of linear gold(I) were 11 to 38% too small, and those of square-planar gold(III) up to 1.9 mm/s off, most of all where the measured one is near zero."}, "notes": ["Spin–orbit coupling is left out, which can move the gradients at and beside Au. In our tests it moved some heavy elements' by next to nothing, and Bi's in Bi₂Se₃ by over half.", "The line was fitted to shifts from −1.47 to +2.45 mm/s, so one outside that range may be further off."], "values": {"sites": {"Au": {"isomer_shift_mm_per_s": null, "quadrupole_splitting_mm_per_s": -1.22, "Vzz_1e21_V_per_m2": -11.3, "asymmetry": 0.32, "Vzz_axis": "along c"}}}, "structure": {"cell": {"a": 7.107, "b": 14.444, "c": 6.949}, "sites": [["La", "4a", 0, 0, 0.25], ["La", "8j", 0.2126, 0.3093, 0], ["Sc", "4b", 0.5, 0, 0.25], ["Au", "8j", 0.217, 0.6069, 0]], "relaxed_in": "r²SCAN", "starting_structure": "a calculated one from the Alexandria database"}, "ground_state": {"method": "r²SCAN", "program": "dft", "energy_above_hull_meV_per_atom": 51, "magnetic_order": "none"}, "notes_on_the_results": {"notes": ["The parameters are for atoms at rest. Velocities are for the γ ray of 77.3 keV. The splitting has the sign of eQVzz, for the ground level's tabulated quadrupole moment Q of +547 mb (Stone, IAEA, INDC(NDS)-0833, 2021).", "At Au the isomer shift comes out as +7.15 mm/s.", "By Löwdin's projections in the DFT code, Au's d orbitals hold 9.50 electrons, and dxy + dx²−y² − (dxz + dyz)/2 − dz² is −0.01, with z along the axis of Vzz. These counts move charge from anions to cations, so they compare only between sites with like neighbours, and to about 0.03 electron. A positive imbalance makes Vzz more positive, but uneven p orbitals, which aren't counted, often outweigh it.", "The isomer shift is against a source in Pt, from the density at the nucleus by a straight line that is fitted to the measured shifts of 12 sites. It misses those by nearly a fifth of their range, so the shift isn't given as a value."]}, "run_times": {"this_property": ["r²SCAN single point with electric field gradients (12 atoms, 600 k-points): 72 s on 4 vCPUs (Intel Xeon).", "r²SCAN single point with electric field gradients on a coarser k-mesh as a check (12 atoms, 245 k-points): 34 s on 4 vCPUs (Intel Xeon).", "r²SCAN single point (12 atoms, 245 k-points): 16 s on 16 vCPUs (Intel Xeon).", "Together these used 11 vCPU-minutes."]}}